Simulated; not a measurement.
{"formula": "Mg2RhZn6", "space_group": "P-3m1", "property": "plasma frequency and Fermi velocity", "method": {"name": "r²SCAN", "program": "The DFT code and BoltzTraP2 26.3.1", "known_error": "In our tests on 28 metals, its plasma frequencies missed the measured ones by 13% in the median and were mostly too high, most of all in the magnets Fe and FeSn, at 1.7 and 2.6 times the measured."}, "notes": ["BoltzTraP2 interpolated the bands from 394 irreducible k-points. The sums over the Fermi surface are at 300 K, without spin–orbit coupling. The plasma frequency is Drude's, unscreened. All electrons are taken to have one mean free path λ, which isn't calculated. Correlations that make electrons heavier are left out."], "values": {"plasma_frequency_eV": 5.6, "rms_fermi_velocity_1e5_m_per_s": 7.89, "resistivity_times_mean_free_path_1e-16_ohm_m2": 13.4, "lowest_plasma_frequency_eV": 5.23, "highest_plasma_frequency_eV": 6.27, "resistivity_times_mean_free_path_along_best_axis_1e-16_ohm_m2": 11.0, "resistivity_times_mean_free_path_along_worst_axis_1e-16_ohm_m2": 15.0}, "structure": {"cell": {"a": 5.108, "c": 6.363}, "sites": [["Mg", "2d", "1/3", "2/3", 0.0771], ["Rh", "1a", 0, 0, 0], ["Zn", "6i", 0.1696, 0.8304, 0.6733]], "relaxed_in": "r²SCAN", "starting_structure": "a calculated one from the Alexandria database"}, "ground_state": {"method": "r²SCAN", "program": "dft", "energy_above_hull_meV_per_atom": 92, "magnetic_order": "none"}, "notes_on_the_results": {"notes": ["The plasma frequency is 5.23 eV in the ab plane and 6.27 along c, with a root mean square of 5.60. On their own k-mesh, these sums have 0.31 states per eV and atom at the Fermi level.", "The resistivity times λ is 15.0 × 10⁻¹⁶ Ω m² in the ab plane and 11.0 along c, with a harmonic mean of 13.4."]}, "run_times": {"this_property": ["r²SCAN single point with band energies (9 atoms, 384 k-points, bands at 62 k-points): 14 s on 4 vCPUs (Intel Xeon).", "r²SCAN single point with band energies, 4 runs (9 atoms, 384 k-points): from 7 s (bands at 181 k-points) to 11 s (bands at 320 k-points) on 16 vCPUs, summing to 34 s.", "BoltzTraP2, band interpolation and Boltzmann transport, 3 runs (9 atoms, 5 bands): from 9 s (62 irreducible k-points) to 10 s (181 irreducible k-points) on 4 vCPUs (AMD EPYC), summing to 28 s.", "Together these used 12 vCPU-minutes."]}}